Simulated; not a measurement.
{"title": "Sb₂(g) → Sb₂*, on GaSb(110)", "sort": "adsorption of a growth species", "process": "epitaxy on GaSb from the vapour, or its doping, pretreatment or contamination", "equation": "Sb₂(g) → Sb₂*", "surface": "GaSb(110): unreconstructed, and the face of cleavage rather than the usual one of growth. It is clean. In the equation, * marks a group on the surface.", "molecules": ["diantimony"], "series": [{"series": "adsorption of a growth species, as the reaction changes (crystal: GaSb; face: (110); cover: none)", "what_changes": "the reaction", "here": "Sb₂(g) → Sb₂*"}, {"series": "adsorption of a growth species, as the crystal changes (reaction: Sb₂(g) → Sb₂*; face: (110); cover: none)", "what_changes": "the crystal", "here": "GaSb"}], "method": {"slab": "The slab has 5 atomic layers, and was built at the bulk's r²SCAN+rVV10 lattice constants. Its lowest layer is held, as is the underside's ending of H. The top's reconstruction and cover were chosen, and weren't tested against others. For this record DFT relaxed all but the 24 held atoms of the slab's 72 (Ga₃₀Sb₃₀H₁₂), in a periodic cell of 12.95 by 12.21 Å at 90° (1.58 nm²) that is 25 Å high.", "dft": "Plane-wave PAW DFT in our DFT code, with a cutoff of 510 eV (around which the plane waves fade out), a 2×2 mesh of k-points shifted from Γ by 0.5 and 0.5 of a step, Gaussian smearing of 0.02 eV and a dipole correction. Each gas is one molecule in a box, at the same cutoff. Structures were converged on r²SCAN+rVV10's own forces, to 0.03 eV/Å unless a doubt says otherwise, by our optimiser, in which a learned potential only chooses the next point. Each energy is then a single point with a search for lower electronic states, magnetic ones included. The values in HSE06-D3(BJ), rev-vdW-DF2, RPBE and ωB97M-V are such single points on r²SCAN+rVV10's structures, and not those methods' own minima or saddles. RPBE has no dispersion term, so can put a state that dispersion binds, as it does a large adsorbed molecule, far too high.", "search": "Where a state's sites or forms were searched, that was done with the potential PET-MAD (PET-MAD-S 1.6, learned from r²SCAN without spin), with D3(BJ) added. DFT relaxed the lowest few, and its lowest is given, passing over any that were seen to have split or swapped atoms. A lower form may exist. The potential also began with the molecule inside the surface's bonds, and from the forms that like molecules took on like faces."}, "known_errors": ["This sort of step hasn't been checked against measurements. Where 17 of our saddles' energies from the gas were set against experiments, mostly for small molecules on silicon and metals, r²SCAN+rVV10 was off by 0.38 eV on average (70% of their mean size), and too low in 16. On the same structures the error was 0.30 eV (55%) in rev-vdW-DF2, 0.28 eV (51%) in RPBE.", "On our structures, mostly of non-metals, VASP's single points repeated 133 of r²SCAN+rVV10's barriers to 0.008 eV on average (1% of their mean size), and 159 reaction energies to 0.012 eV (1%). A finer k-mesh moved such values by under 0.01 eV on average (under 1%), and by 0.17 eV at most.", "Energies are electronic ones, extrapolated to no smearing, with no zero-point, thermal or entropy terms and no spin–orbit coupling. They hold for this slab and coverage, and the slab's size wasn't varied for this case."], "doubts": ["Some of these results are doubtful; see the notes after them."], "values": [{"quantity": "adsorption energy", "definition": "The energy with the molecule in the lowest place that was found, less that of the surface and the molecule apart, so it's negative where it binds. No path from the gas was calculated.", "eV": {"r²SCAN+rVV10": -2.09, "HSE06-D3(BJ)": -2.56, "rev-vdW-DF2": -1.94, "RPBE": -1.23}, "agreement": "The slab's 3 methods with dispersion agree on the sign, and span 0.62 eV, or 30% of r²SCAN+rVV10's value. RPBE, without dispersion, has the same sign as r²SCAN+rVV10."}], "notes": ["In ωB97M-V the atoms' moments differ much from r²SCAN+rVV10's in the state “Sb₂ in the gas”."], "states": {"about": "All of these are r²SCAN+rVV10's, unless a key names another method. An atom's number is its place in the cell, and a bonded neighbour is any atom within about 1.3 times the sum of the covalent radii, which at a saddle can be a mere contact. Bader's charges are left out where their basins were doubtful, and on a slab with covalent bonds between like atoms, where their signs can mislead. Löwdin's are on another scale, and are too positive by the electrons that their orbitals miss, as their mean shows. A slab's gap and edges are those of the whole thin slab at its k-points, surface states and underside included, so they aren't the material's own. Those points omit Γ, so they can overstate even the slab's gap, and serve only to compare states. Where a molecule has no bound empty level, its LUMO is a state of its box. The dipole is the whole cell's, and is positive where its positive end is on top.", "each": [{"state": "the surface", "formula": "Ga₃₀Sb₃₀H₁₂", "forms_relaxed_by_dft": 1, "loewdin_charges_e": {"mean of all atoms": 0.03}, "gap_eV": {"r²SCAN+rVV10": 1.35, "HSE06-D3(BJ)": 1.69}, "band_edges_from_the_vacuum_eV": {"r²SCAN+rVV10": {"highest_filled": -5.06, "lowest_empty": -3.72}, "HSE06-D3(BJ)": {"highest_filled": -5.2, "lowest_empty": -3.51}}, "dipole_e_Å": 0.03}, {"state": "Sb₂ in the gas", "formula": "Sb₂", "bonded_neighbours_Å": {"Sb1": "Sb2 2.48", "Sb2": "Sb1 2.48"}, "loewdin_charges_e": {"Sb1": 0.05, "Sb2": 0.05, "mean of all atoms": 0.05}, "homo_lumo_gap_eV": {"r²SCAN+rVV10": 2.58, "HSE06-D3(BJ)": 3.0}}, {"state": "Sb₂ on the surface", "formula": "Ga₃₀Sb₃₂H₁₂", "forms_relaxed_by_dft": 11, "bonded_neighbours_Å": {"Sb73": "Ga16 2.71, Sb4 2.84, Sb74 2.84", "Sb74": "Ga2 2.75, Sb73 2.84, Sb5 2.96"}, "loewdin_charges_e": {"Sb73": 0.12, "Sb74": 0.08, "mean of all atoms": 0.03}, "gap_eV": {"r²SCAN+rVV10": 1.0, "HSE06-D3(BJ)": 1.32}, "band_edges_from_the_vacuum_eV": {"r²SCAN+rVV10": {"highest_filled": -5.06, "lowest_empty": -4.05}, "HSE06-D3(BJ)": {"highest_filled": -5.19, "lowest_empty": -3.87}}, "dipole_e_Å": 0.02, "positions_Å": "Ga2 4.50 0.05 15.96; Sb4 2.08 5.74 17.47; Sb5 6.13 4.29 15.96; Ga16 2.26 2.86 13.94; Sb73 2.17 3.03 16.64; Sb74 4.73 2.26 17.59"}]}, "notes_on_the_results": {"doubts": ["With the molecule on it, the slab's own Sb4–Ga16 parted, so the adsorption energy includes that opening."]}, "run_times": ["relaxations with the learned potential PET-MAD and D3(BJ), 3 runs (74 atoms): 68 to 121 s each on 8 vCPUs (AMD EPYC, Intel Xeon).", "r²SCAN+rVV10 relaxation in our DFT code, with the learned potential PET-MAD choosing the steps, 12 runs (72 to 74 atoms): 63 to 309 s each on 16 vCPUs (AMD EPYC, Intel Xeon).", "r²SCAN+rVV10 single point in our DFT code, with a search for lower electronic states, 12 runs (72 to 74 atoms): 138 to 349 s each on 16 vCPUs (AMD EPYC, AMD EPYC 9755, Intel Xeon).", "rev-vdW-DF2 single point in our DFT code, with a search for lower electronic states, 2 runs (72 to 74 atoms): 119 to 120 s each on 16 vCPUs (AMD EPYC).", "RPBE single point in our DFT code, with a search for lower electronic states, 2 runs (72 to 74 atoms): 101 to 113 s each on 16 vCPUs (AMD EPYC).", "HSE06-D3(BJ) single point in our DFT code, with a search for lower electronic states, 2 runs (72 to 74 atoms): 23 to 27 s each on one H100.", "ωB97M-V single point in our DFT code, with a search for lower electronic states (72 atoms): 3,979 s on 16 vCPUs (AMD EPYC).", "r²SCAN+rVV10 relaxation of a molecule in our DFT code, with the learned potential PET-MAD choosing the steps (2 atoms): 13 s on 8 vCPUs (AMD EPYC).", "r²SCAN+rVV10 single point of a molecule in our DFT code, with a search for lower electronic states (2 atoms): 21 s on 8 vCPUs (AMD EPYC).", "rev-vdW-DF2 single point of a molecule in our DFT code, with a search for lower electronic states (2 atoms): 13 s on 8 vCPUs (AMD EPYC).", "RPBE single point of a molecule in our DFT code, with a search for lower electronic states (2 atoms): 8 s on 8 vCPUs (AMD EPYC).", "HSE06-D3(BJ) single point of a molecule in our DFT code, with a search for lower electronic states (2 atoms): 14 s on 8 vCPUs (AMD EPYC).", "ωB97M-V single point of a molecule in our DFT code, with a search for lower electronic states (2 atoms): 98 s on 8 vCPUs (AMD EPYC)."]}